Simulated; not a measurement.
{"formula": "C4H14F6N8S2Si", "space_group": "P-1", "property": "electric field gradients and quadrupole couplings", "method": {"name": "r²SCAN+rVV10", "program": "dft", "known_error": "In our tests on 74 crystals, 83 quadrupole couplings of various elements lay typically 10% from the measured ones, and within 25% four times in five, though small ones can be far off."}, "notes": ["The gradients are for atoms at rest. Vzz is the tensor's principal value of largest size. A coupling is the size of eQVzz/h, for the isotope's tabulated quadrupole moment Q (Stone, IAEA, INDC(NDS)-0833, 2021). A site's number counts its element's sites in the structure's order.", "Our tests had no ²H, and no ¹⁴N in a molecule. Where water or a CH₃, NH₃ or NH₄ group turns, a measured coupling is an average, and can be far smaller.", "The remaining notes are on the crystal's structure and ground state.", "In a crystal of molecules, the gap in r²SCAN+rVV10 was typically 35 to 45% narrower than by G₀W₀ in our tests."], "caution": "Some of these results are doubtful; see the notes after them.", "values": {"sites": {"Si": {"Vzz_1e21_V_per_m2": 0.96, "asymmetry": 0.9}, "C1": {"Vzz_1e21_V_per_m2": 2.4, "asymmetry": 0.63}, "C2": {"Vzz_1e21_V_per_m2": 2.71, "asymmetry": 0.88}, "N1": {"Vzz_1e21_V_per_m2": -6.87, "asymmetry": 0.51, "Vzz_axis": "at 87° to the line to its nearest atom, an H", "isotope": "14N", "quadrupole_coupling_size_MHz": 3.4, "highest_NQR_line_MHz": 2.98}, "N2": {"Vzz_1e21_V_per_m2": -7.04, "asymmetry": 0.38, "Vzz_axis": "at 85° to the line to its nearest atom, an H", "isotope": "14N", "quadrupole_coupling_size_MHz": 3.48, "highest_NQR_line_MHz": 2.94}, "N3": {"Vzz_1e21_V_per_m2": -7.55, "asymmetry": 0.41, "Vzz_axis": "at 86° to the line to its nearest atom, an H", "isotope": "14N", "quadrupole_coupling_size_MHz": 3.73, "highest_NQR_line_MHz": 3.18}, "N4": {"Vzz_1e21_V_per_m2": -8.25, "asymmetry": 0.39, "Vzz_axis": "at 85° to the line to its nearest atom, an H", "isotope": "14N", "quadrupole_coupling_size_MHz": 4.08, "highest_NQR_line_MHz": 3.46}, "H1": {"Vzz_1e21_V_per_m2": 3.43, "asymmetry": 0.15, "isotope": "2H", "quadrupole_coupling_size_MHz": 0.237, "highest_NQR_line_MHz": 0.187}, "H2": {"Vzz_1e21_V_per_m2": 3.04, "asymmetry": 0.2, "isotope": "2H", "quadrupole_coupling_size_MHz": 0.21, "highest_NQR_line_MHz": 0.168}, "H3": {"Vzz_1e21_V_per_m2": 3.51, "asymmetry": 0.18, "isotope": "2H", "quadrupole_coupling_size_MHz": 0.243, "highest_NQR_line_MHz": 0.193}, "H4": {"Vzz_1e21_V_per_m2": 3.24, "asymmetry": 0.17, "isotope": "2H", "quadrupole_coupling_size_MHz": 0.224, "highest_NQR_line_MHz": 0.178}, "H5": {"Vzz_1e21_V_per_m2": 3.45, "asymmetry": 0.17, "isotope": "2H", "quadrupole_coupling_size_MHz": 0.239, "highest_NQR_line_MHz": 0.189}, "H6": {"Vzz_1e21_V_per_m2": 2.95, "asymmetry": 0.27, "isotope": "2H", "quadrupole_coupling_size_MHz": 0.204, "highest_NQR_line_MHz": 0.167}, "H7": {"Vzz_1e21_V_per_m2": 3.2, "asymmetry": 0.2, "isotope": "2H", "quadrupole_coupling_size_MHz": 0.221, "highest_NQR_line_MHz": 0.177}, "S": {"Vzz_1e21_V_per_m2": 21.4, "asymmetry": 0.71, "isotope": "33S", "quadrupole_coupling_size_MHz": 35.9, "highest_NQR_line_MHz": 19.4}, "F1": {"Vzz_1e21_V_per_m2": 12.1, "asymmetry": 0.1}, "F2": {"Vzz_1e21_V_per_m2": 11.2, "asymmetry": 0.24}, "F3": {"Vzz_1e21_V_per_m2": 11.2, "asymmetry": 0.24}}}, "structure": {"cell": {"a": 6.341, "b": 7.251, "c": 7.852, "alpha": 84.44, "beta": 83.69, "gamma": 67.62}, "sites": [["Si", "1a", 0, 0, 0], ["C", "2i", 0.3347, 0.3794, 0.8156], ["C", "2i", 0.4868, 0.77, 0.4613], ["N", "2i", 0.1662, 0.5323, 0.7524], ["N", "2i", 0.2907, 0.9094, 0.5184], ["N", "2i", 0.3632, 0.3566, 0.9816], ["N", "2i", 0.4876, 0.2361, 0.7149], ["H", "2i", 0.0687, 0.6448, 0.8277], ["H", "2i", 0.1513, 0.5422, 0.6233], ["H", "2i", 0.1873, 1.01, 0.4353], ["H", "2i", 0.2657, 0.9342, 0.6455], ["H", "2i", 0.2689, 0.4709, 0.0557], ["H", "2i", 0.3806, 0.8676, 0.2223], ["H", "2i", 0.4981, 0.2443, 0.0321], ["S", "2i", 0.321, 0.3758, 0.4036], ["F", "2i", 0.0919, 0.7569, 0.068], ["F", "2i", 0.1058, 0.0517, 0.1732], ["F", "2i", 0.2547, 0.9588, 0.8848]], "relaxed_in": "r²SCAN+rVV10", "starting_structure": "a measured one from the Crystallography Open Database"}, "ground_state": {"method": "r²SCAN+rVV10", "program": "dft", "energy_above_hull_meV_per_atom": 40, "magnetic_order": "none"}, "notes_on_the_results": {"notes": ["By Löwdin's projections, N2's p orbital along the axis of Vzz holds 1.62 electrons, and the two across it 1.29 each on average; N3's p orbital along the axis of Vzz holds 1.64 electrons, and the two across it 1.29 each on average; N4's p orbital along the axis of Vzz holds 1.60 electrons, and the two across it 1.24 each on average. These counts move charge from anions to cations, so they compare only between sites with like neighbours, and to about 0.03 electron. In our tests such counts followed large changes of a gradient, but not always those of about 10%.", "Where the asymmetry is near 1, Vzz's sign and axis say little."]}, "run_times": {"this_property": ["r²SCAN+rVV10 single point with electric field gradients (35 atoms, 140 k-points): 21 s on 16 vCPUs (Intel Xeon).", "r²SCAN+rVV10 single point (35 atoms, 140 k-points): 55 s on 16 vCPUs (Intel Xeon).", "Together these used 20 vCPU-minutes."]}}